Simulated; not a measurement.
{"formula": "PbCO3", "space_group": "Pnma", "property": "relaxed structure and ground state", "method": {"name": "r²SCAN", "program": "dft", "spin_orbit_shift_from": {"band gap": "r²SCAN+SOC", "formation energy": "r²SCAN+SOC"}, "in_general": "The crystal is relaxed with density functional theory in a plane-wave PAW code, using r²SCAN, a meta-GGA functional, with spin. DFT starts from a learned potential's guess (PET-MAD or PET-OMat) where that lies near the starting structure, and from the starting structure too where the guess goes far. A few collinear magnetic orders are tried wherever a moment survives, and the relaxation keeps the starting symmetry unless such an order lowers it. All this is at 0 K, for perfectly ordered crystals, without zero-point energy, spin–orbit coupling, a Hubbard U or long-range dispersion forces."}, "structure": {"cell": {"a": 6.095, "b": 5.189, "c": 8.529}, "sites": [["Pb", "4c", 0.2459, 0.25, 0.0831], ["C", "4c", 0.0886, 0.25, 0.7397], ["O", "4c", 0.097, 0.25, 0.5887], ["O", "8d", 0.0906, 0.0351, 0.8154]], "relaxed_in": "r²SCAN", "starting_structure": "a measured one from the Crystallography Open Database", "before_relaxation": {"space_group": "Pnma", "cell": {"a": 6.141, "b": 5.179, "c": 8.492}, "sites": [["Pb", "4c", 0.2456, 0.25, 0.083], ["C", "4c", 0.0872, 0.25, 0.7378], ["O", "4c", 0.0965, 0.25, 0.587], ["O", "8d", 0.0889, 0.0356, 0.814]]}}, "values": {"volume_Å3_per_atom": 13.49, "density_g_per_cm3": 6.58, "formation_energy_eV_per_atom": -1.494, "cohesive_energy_eV_per_atom": 5.28, "band_gap_eV": 3.82, "least_direct_gap_eV": 3.9, "formation_energy_with_spin_orbit_eV_per_atom": -1.42, "band_gap_with_spin_orbit_eV": 3.55, "magnetic_order": "none"}, "measured": ["Measured at an unlisted temperature: a = 6.141 Å, b = 5.179 Å and c = 8.492 Å (Chevrier et al., Zeitschrift für Kristallographie, 1992; COD 9008411). The relaxed volume is 0.1% smaller. In the measured cell, the relaxed fractional coordinates put every atom within 0.02 Å of its measured place."], "notes_on_the_results": {"notes": ["Relaxed PbCO₃: space group Pnma, 20 atoms in the primitive cell, 13.49 Å³ per atom, 6.58 g/cm³", "Neighbours: Pb has 9 O at 2.59 to 2.77 Å. C has 3 O at 1.29 Å. O1 has 1 C at 1.29 Å and 3 Pb (1 at 2.59 and 2 at 2.77 Å). O2 has 1 C at 1.29 Å and 3 Pb (2 at 2.67 and 1 at 2.71 Å). The shortest Pb–C distance is 3.08 Å.", "Formation energy: −1.494 eV per atom, from fcc Pb (space group Fm-3m), graphite (space group P6_3/mmc) and O₂ molecules.", "Magnetism: no moments survive from a start with parallel spins.", "Band gap (r²SCAN): 3.82 eV, indirect, from a point near k = (0, 0.25, 0) to Γ. At their nearest, the two edges' k-points lie 0.30 Å⁻¹ apart. The least direct gap is 3.90 eV, at Γ. Here k is in the reciprocal axes of the conventional cell.", "Band gap in r²SCAN, with spin–orbit coupling: 3.55 eV, against 3.82 eV without it. With it the least direct gap is 3.63 eV.", "In r²SCAN the coupling raises the formation energy by 0.074 eV per atom, to −1.420."]}, "run_times": {"this_calculation": ["r²SCAN single point, 2 runs (20 atoms): 13 s (36 k-points, spin-polarised) and 14 s (24 k-points) on 4 vCPUs (Intel Xeon).", "r²SCAN relaxation (20 atoms, 36 k-points, 9 steps): 25 s on 4 vCPUs (Intel Xeon).", "r²SCAN relaxation (20 atoms, 144 k-points, 2 steps): 11 s on 16 vCPUs (Intel Xeon).", "r²SCAN single point with band energies (20 atoms, 36 k-points, bands at 73 k-points): 8 s on 16 vCPUs (Intel Xeon).", "r²SCAN single point with band energies (20 atoms, 36 k-points, bands at 11 k-points): 12 s on 4 vCPUs (Intel Xeon).", "r²SCAN+SOC single point with band energies, 2 runs (20 atoms, 24 k-points): 12 s (with a search for the band edges over many further k-points) and 15 s (bands at 14 k-points) on 16 vCPUs.", "Together these used 17 vCPU-minutes."]}}